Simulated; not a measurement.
{"formula": "KSrMnO4", "space_group": "P2_12_12_1", "property": "Bader charges", "method": {"name": "r²SCAN+U (U = 1.7 eV on Mn), with Bader's analysis of the density", "program": "our DFT code", "known_error": "In our tests on over 100 crystals, our DFT code's and VASP's mean charges of an element differed by 0.01 e in the median, and by about 0.3 e at most, in perchlorates, where our DFT code's match a calculation with all the electrons."}, "notes": ["A Bader charge is not an oxidation state: in a salt it's usually smaller, and in an alloy it also counts how the atoms share the space.", "Our own script averages the atoms' charges, and gives any maximum of the density on a bond between two like atoms of a non-metal or metalloid to those atoms.", "The remaining notes are on the crystal's structure and ground state.", "In our tests on oxides, the gap in r²SCAN with a U missed measured ones by 0.5 eV on average, and was about as often too wide as too narrow.", "r²SCAN+U can choose the wrong magnetic order, or give one to a crystal that really has none."], "caution": "The crystal's structure or ground state is in some doubt; see the notes after the results.", "values": {"mean_charges_e": {"K": 0.85, "Sr": 1.66, "Mn": 1.94, "O": -1.11}, "mean_basin_volumes_Å3": {"K": 18.2, "Sr": 16.6, "Mn": 7.5, "O": 15.9}}, "structure": {"cell": {"a": 5.767, "b": 7.433, "c": 9.867}, "sites": [["K", "4a", 0.0132, 0.0934, 0.0793], ["Sr", "4a", 0.0203, 0.2512, 0.6965], ["Mn", "4a", 0.0147, 0.5244, 0.0836], ["O", "4a", 0.0074, 0.4335, 0.9261], ["O", "4a", 0.0687, 0.7455, 0.0657], ["O", "4a", 0.2353, 0.9823, 0.3328], ["O", "4a", 0.245, 0.4432, 0.1702]], "relaxed_in": "r²SCAN+U (U = 1.7 eV on Mn)", "starting_structure": "a calculated one from the Open Quantum Materials Database"}, "ground_state": {"method": "r²SCAN+U", "program": "our DFT code", "energy_above_hull_meV_per_atom": 0, "magnetic_order": "ferromagnetic", "kind_of_order_is_decided_in_this_method": false}, "notes_on_the_results": {"notes": ["The remaining notes are on the crystal's structure and ground state.", "The magnetic order is undecided, since the lowest states are too close to rank with confidence.", "The gap depends on the order: in r²SCAN+U and on the same k-points, another state, with opposed spins and no net moment, has a gap that is 0.16 eV wider."]}, "run_times": {"this_property": ["Our DFT code, r²SCAN+U single point with Bader charges (28 atoms, 90 k-points, spin-polarised): 81 s on 16 vCPUs (Intel Xeon)."]}}